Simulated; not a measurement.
{"formula": "Ag2SiF8", "space_group": "C2/m", "property": "altermagnetism and spin splitting", "method": {"name": "r²SCAN", "program": "dft", "known_error": "Its classing of a given order agreed with a second analysis for all 137 antiferromagnets in our tests, so it is as sure as the calculated order and structure."}, "notes": ["These values belong to the calculated collinear order, which may well not be the real one, and another order would have others.", "The remaining notes are on the crystal's structure and ground state.", "r²SCAN can choose the wrong magnetic order, or give one to a crystal that really has none."], "caution": "The crystal's structure or ground state is in some doubt; see the notes after the results.", "values": {"is_altermagnet": false, "largest_spin_moment_within_a_sphere_μB": 0.53}, "structure": {"cell": {"a": 8.757, "b": 6.974, "c": 4.58, "beta": 92.4}, "sites": [["Ag", "4i", 0.3584, 0, 0.7468], ["Si", "2a", 0, 0, 0], ["F", "4i", 0.1208, 0, 0.7121], ["F", "4i", 0.4088, 0, 0.2575], ["F", "8j", 0.1095, 0.1689, 0.1657]], "relaxed_in": "r²SCAN", "starting_structure": "a calculated one from the Alexandria database"}, "ground_state": {"method": "r²SCAN", "program": "dft", "energy_above_hull_meV_per_atom": 42, "magnetic_order": "antiferromagnetic"}, "notes_on_the_results": {"notes": ["In the calculated order, spins are parallel out to 3.32 Å, and opposed in all of the Ag–Ag pairs at 3.43 Å and in none at 4.53 Å. The real crystal's pattern can be another.", "It isn't an altermagnet, since a translation takes one spin's atoms to the other's, which makes the two spins' bands the same at every k-point. None of the orders that were searched is one.", "The remaining notes are on the crystal's structure and ground state.", "Without a U, the gap in r²SCAN of a compound with moments on an open d shell can be several times too narrow."]}}